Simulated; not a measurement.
{"formula": "Na2CaEuF8", "space_group": "I-4m2", "property": "relaxed structure and formation energy", "method": {"name": "r²SCAN", "program": "dft", "known_error": "On oxides and halides in our tests, it missed measured formation enthalpies by 0.07 eV per atom and volumes by 1% on average. Its competing phases and elements may have used any of our builds. Put on one zero, their energies agreed within 0.13 meV per atom in nine of ten, but about one magnetic run in fifty ended in another state."}, "notes": ["A learned potential took the relaxation's first steps, and DFT finished it. No distortion of lower symmetry was looked for, except any that an order of spins or orbitals brings, so the crystal may be unstable against one.", "The hull is built from a list of measured and predicted phases of these elements, in the same method. Most of those were relaxed by a learned potential and then loosely by DFT, which in a few left the potential's cell as it was.", "A label such as Na1 counts that element's sites, in the structure's order.", "Our list of phases has no other structure of this formula, so none was compared.", "r²SCAN puts Eu's filled 4f levels too high, which narrows the gap of a compound of divalent Eu or closes it, and its volume can be 5% too small. It also binds trivalent Eu too weakly, by about 0.6 eV for each Eu atom beyond its usual error, in our test against measurement.", "Beside the open 4f shell of trivalent Ce, Eu or Yb, the gap in r²SCAN usually opens at the 4f levels, and was 4 to 8 times too narrow in our tests on five oxides.", "r²SCAN can choose the wrong magnetic order, or give one to a crystal that really has none."], "caution": "Some of these results are doubtful; see the notes after them.", "structure": {"cell": {"a": 5.408, "c": 10.847}, "sites": [["Na", "2a", 0, 0, 0], ["Na", "2c", 0, 0.5, 0.25], ["Ca", "2b", 0, 0, 0.5], ["Eu", "2d", 0, 0.5, 0.75], ["F", "16j", 0.2355, 0.2576, 0.628]], "relaxed_in": "r²SCAN", "before_relaxation": {"source": "a calculated one from the Alexandria database", "space_group": "I-4m2", "cell": {"a": 5.536, "c": 10.971}, "sites": [["Na", "2a", 0, 0, 0], ["Na", "2c", 0, 0.5, 0.25], ["Ca", "2b", 0, 0, 0.5], ["Eu", "2d", 0, 0.5, 0.75], ["F", "16j", 0.2357, 0.2553, 0.627]]}}, "values": {"formation_energy_eV_per_atom": -3.393, "energy_above_hull_meV_per_atom": 6, "cohesive_energy_eV_per_atom": 4.51, "band_gap_eV": 0.07, "gap_is_direct": false, "least_direct_gap_eV": 0.22, "density_g_per_cm3": 4.08, "volume_Å3_per_atom": 13.22, "magnetic_order": "ferromagnetic", "kind_of_order_is_decided_in_this_method": false, "net_moment_μB_per_formula_unit": 5.0, "dimensions_of_bonding": 3, "is_polar": false, "nearest_neighbours_Å": {"Eu–F": 2.26, "Ca–F": 2.34, "Na–F": 2.39}, "neighbours": {"Na1": "8 F at 2.39 Å [NaF₈ cube]", "Na2": "8 F at 2.39 Å [NaF₈ cube]", "Ca": "8 F at 2.34 Å [CaF₈ cube]", "Eu": "8 F at 2.26 Å [EuF₈ cube]", "F": "1 Eu at 2.26 Å, 1 Ca at 2.34 Å and 2 Na at 2.39 Å"}, "shortest_distances_of_other_pairs_Å": {"Na–Ca": 3.82, "Na–Eu": 3.82, "Na–Na": 3.83, "Ca–Eu": 3.83}, "lowest_mixture_of_other_formulas": [{"formula": "NaEuF4", "space_group": "I4_1/amd", "share_of_atoms": 0.5, "formation_energy_eV_per_atom": -3.683, "structure_is_by_analogy": true}, {"formula": "CaF2", "space_group": "Fm-3m", "share_of_atoms": 0.25, "formation_energy_eV_per_atom": -4.245, "structure_is_from": "the Materials Project"}, {"formula": "NaF", "space_group": "Fm-3m", "share_of_atoms": 0.167, "formation_energy_eV_per_atom": -2.951, "structure_is_from": "the Materials Project"}, {"formula": "F2", "space_group": "C2/c", "share_of_atoms": 0.083, "formation_energy_eV_per_atom": -0.048, "structure_is_from": "the Materials Project"}], "energy_above_that_mixture_meV_per_atom": 6}, "notes_on_the_results": {"notes": ["Through its 8 F, each Na shares edges with 4 Na, 4 Ca and 4 Eu. Through its 8 F, Ca shares edges with 8 Na and 4 Eu. Through its 8 F, Eu shares edges with 8 Na and 4 Ca.", "The formation energy is relative to bcc Na, fcc Ca, distorted bcc Eu (antiferromagnetic in r²SCAN) and F₂ molecules.", "The relaxed crystal is itself among the listed phases, one from Alexandria.", "Its Eu has a moment of about 6 μB, which marks it as trivalent, or nearly so. The real trivalent ion has no moment in its ground state, since its orbital moment, which is left out here, cancels its spin. r²SCAN also puts its one empty majority-spin 4f level at or just above the Fermi level, which closes any real gap or makes it far too narrow.", "The magnetic order is undecided, since the lowest states are too close to rank with confidence.", "A distortion to a lower symmetry strains the crystal by up to 0.3% and shifts atoms by up to 0.04 Å, which is averaged out in the structure that is given. Before that averaging, Eu has 8 F (4 at 2.23 and 4 at 2.28 Å).", "The band gap is indirect, from Γ to the zone-boundary point k = (0.5, 0.5, 0). Both edges of the gap belong to the majority spin. The least direct gap within one spin lies at the zone-boundary point k = (0.5, 0.5, 0). Here k is in the reciprocal axes of the conventional cell."]}, "run_times": {"relaxation_and_ground_state": ["The learned potential PET-OMat, first guess at the structure, which DFT may not use (12 atoms): 10 s on 4 vCPUs (AMD EPYC).", "r²SCAN single point, 6 runs (spin-polarised): from 23 s (12 atoms, 75 k-points, light settings) to 3.2 min (24 atoms, 64 k-points, light settings) on 4 vCPUs (Intel Xeon), summing to 6.8 min.", "r²SCAN single point, 2 runs (spin-polarised): 42 s (12 atoms, 600 k-points) and 69 s (24 atoms, 64 k-points, light settings) on 16 vCPUs (Intel Xeon).", "r²SCAN relaxation (12 atoms, 245 k-points, spin-polarised, 5 steps): 62 s on 16 vCPUs (Intel Xeon).", "r²SCAN single point, 6 runs (24 atoms, spin-polarised): from 11 s (64 k-points, light settings) to 27 s (128 k-points) on 16 vCPUs (Intel Xeon), summing to 1.7 min.", "r²SCAN single point, 2 runs (12 atoms, spin-polarised, light settings): 19 s (75 k-points) and 21 s (128 k-points) on 4 vCPUs (Intel Xeon).", "r²SCAN relaxation, 3 runs (spin-polarised): from 26 s (12 atoms, 600 k-points, 2 steps) to 49 s (24 atoms, 60 k-points, 6 steps) on 16 vCPUs (Intel Xeon), summing to 1.7 min.", "r²SCAN single point with band energies, 2 runs (12 atoms, 600 k-points, spin-polarised): 22 s (bands at 19 k-points) and 37 s (bands at 251 k-points) on 16 vCPUs.", "Together these used 2.4 vCPU-hours."]}}